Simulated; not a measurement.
{"formula": "BaNi2Ge2", "space_group": "Pnma", "property": "electric field gradients and quadrupole couplings", "method": {"name": "r²SCAN", "program": "our DFT code", "known_error": "In our tests on 74 crystals, 83 quadrupole couplings of various elements lay typically 10% from the measured ones, and within 25% four times in five, though small ones can be far off."}, "notes": ["The gradients are for atoms at rest. Vzz is the tensor's principal value of largest size. A coupling is the size of eQVzz/h, for the isotope's tabulated quadrupole moment Q (Stone, IAEA, INDC(NDS)-0833, 2021).", "The gradient at Ni is less sure than the known error says. In our repeats of gradients over 0.3 × 10²¹ V/m² that passed our other checks, our DFT code's and VASP's sizes differed by over a quarter at 17 of 48 sites of Ni and 12 of 44 of Ir, against 4% of all others."], "caution": "Some of these results are doubtful; see the notes after them.", "values": {"sites": {"Ba": {"Vzz_1e21_V_per_m2": -11.9, "asymmetry": 0.98, "isotope": "137Ba", "quadrupole_coupling_size_MHz": 67.9, "highest_NQR_line_MHz": 39.0}, "Ni": {"Vzz_1e21_V_per_m2": 2.53, "asymmetry": 0.87, "isotope": "61Ni", "quadrupole_coupling_size_MHz": 9.9, "highest_NQR_line_MHz": 5.54}, "Ge": {"Vzz_1e21_V_per_m2": 10.5, "asymmetry": 0.61, "isotope": "73Ge", "quadrupole_coupling_size_MHz": 49.8, "highest_NQR_line_MHz": 8.04}}}, "structure": {"cell": {"a": 8.301, "b": 11.578, "c": 4.265}, "sites": [["Ba", "4c", 0.1407, 0.25, 0.2429], ["Ni", "8d", 0.1451, 0.5018, 0.8468], ["Ge", "8d", 0.0988, 0.5774, 0.3376]], "relaxed_in": "r²SCAN", "starting_structure": "a calculated one from the Open Quantum Materials Database"}, "ground_state": {"method": "r²SCAN", "program": "our DFT code", "energy_above_hull_meV_per_atom": 0, "magnetic_order": "none"}, "notes_on_the_results": {"notes": ["At Ni and Ge, a coarser mesh of k-points may change the gradient by up to a quarter, or by 0.04 × 10²¹ V/m² where it is small.", "Where the asymmetry is near 1, Vzz's sign and axis say little."]}, "run_times": {"this_property": ["Our DFT code, r²SCAN single point with electric field gradients, 2 runs (20 atoms): 19 s (216 k-points) and 34 s (440 k-points) on 16 vCPUs (AMD EPYC)."]}}